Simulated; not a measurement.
{"formula": "SrSiO3", "space_group": "Pm-3m", "property": "point defect", "of": {"defect": "N on O's site"}, "method": {"name": "r²SCAN supercell at one k-point, searched from several starting structures in PBEsol, corrected for its size, and set against HSE06's band edges", "program": "VASP 6.6.1, with our DFT code for the band edges and the permittivity, and pydefect 0.10.1 for the correction", "known_error": "Twenty-four acceptors' levels were 0.26 eV from measured ones on average, and mostly too deep; formation energies were 0.5 eV off for Schottky and Frenkel pairs, nearly all in halides, and a like calculation of neutral oxygen vacancies was 0.8 eV off."}, "notes": ["Charges from +1 to −1 were calculated, in a supercell of 80 atoms whose images lie 10.3 Å apart. There, at one mean-value k-point, away from Γ, VASP relaxed eight defect structures with PBEsol, and then, with r²SCAN, the best at each charge that the defect held. A relaxation stops, often at its first step in the second functional, once it is predicted to gain under 4 meV more in the first or 8 meV in the second, and that gain is counted. One that runs out of steps may have up to 50 meV left. The size correction (after Kumagai and Oba) uses a static permittivity of 21.", "Each charge's spin was chosen at a k-point that splits degenerate levels, and in PBEsol unless another came close there, so a higher one may be the true one. Only the nearest neighbours are listed, so longer bonds may be left out. HSE06 often makes so wide a gap too narrow, by a few tenths of an eV or, in the widest, by over 2 eV, so levels may lie further from one edge or both than is given, and one just inside the true gap may be missed. The edges' error also passes into the formation energies of charged states, and of those with a shallow or localised carrier.", "The remaining notes are on the crystal's structure and ground state.", "The gap in r²SCAN is typically 20 to 30% too narrow, by our tests."], "caution": "Some of these results are doubtful; see the notes after them.", "structure": {"cell": {"a": 3.658}, "sites": [["Sr", "1a", 0, 0, 0], ["Si", "1b", 0.5, 0.5, 0.5], ["O", "3c", 0, 0.5, 0.5]], "relaxed_in": "r²SCAN", "starting_structure": "a calculated one from the Materials Project"}, "values": {"host_band_gap_eV": 4.71, "stable_charges": [1, 0, -1], "transition_levels": [{"charges": "+1/0", "above_valence_band_eV": 1.31, "below_conduction_band_eV": 3.41}, {"charges": "0/-1", "above_valence_band_eV": 2.18, "below_conduction_band_eV": 2.54}], "formation_energy_with_fermi_level_at_valence_band_top_eV": {"+1": 1.11, "0": 2.42, "-1": 4.59}, "formation_energy_with_fermi_level_in_mid_gap_eV": 2.24, "growth_for_these_energies": {"favours_the_defect": "most", "chemical_potentials_from_elements_at_0_K_eV": {"N": -1.03, "O": -3.68}, "in_equilibrium_with": ["the phases into which the crystal would decompose, in its place", "N₂ gas at 1000 K and 1 bar", "solid SiO₂ from the Materials Project", "solid Si₂ON₂ from the Materials Project"]}, "unpaired_electrons": {"+1": 2, "0": 1, "-1": 0}, "capture_of_a_carrier": {"charge_before": 0, "captures": "electron", "zero_phonon_line_eV": 2.54, "relaxation_energy_eV": 1.27, "mean_phonon_energy_meV": 77, "huang_rhys_factor": 16.5, "classical_barrier_to_nonradiative_capture_eV": 0.31, "emission_peak_if_radiative_eV": 1.26, "emission_width_at_300_K_eV": 0.78}}, "ground_state": {"method": "r²SCAN", "program": "our DFT code", "energy_above_hull_meV_per_atom": 278, "magnetic_order": "none"}, "notes_on_the_results": {"notes": ["Aligned by the mean electrostatic potential, HSE06's valence-band top lies 0.89 eV below r²SCAN's, and its conduction-band bottom 0.08 eV above r²SCAN's, whose gap is 3.74 eV with the supercell's settings. Unless it is said below, a deep level stays put while those edges move, so its depth changes by that edge's shift.", "At a charge of −1, it has 2 Si at 1.74 Å and 4 Sr at 2.56 Å, where O had 2 Si at 1.83 Å and 4 Sr at 2.59 Å. At a charge of 0, with one unpaired electron and 69% of the atoms' spin on one N, it has 2 Si at 1.84 Å and 4 Sr at 2.60 Å, where O had 2 Si at 1.83 Å and 4 Sr at 2.59 Å. At a charge of +1, with two unpaired electrons and 62% of the atoms' spin on one N, it has 2 Si at 1.92 Å and 4 Sr at 2.64 Å, where O had 2 Si at 1.83 Å and 4 Sr at 2.59 Å.", "These energies put the crystal 222 meV per atom above its competing phases of other formulas, so it is taken as level with them, which narrows the chemical potentials' range or fixes them.", "At a charge of 0 the defect can capture an electron from the conduction-band bottom, which frees 2.54 eV. The atoms then move, by 1.3 amu^½ Å in mass-weighted distance, and give 1.27 eV to phonons, so the emission peaks at 1.26 eV. Of that relaxation, 0.50 eV is the correction for the cell's size, mostly for the ions' polarisation beyond it. The motion and its forces are only those within the cell. By the forces that set off that motion, the phonons' mean energy is 77 meV, and so the Huang–Rhys factor is 16. That makes the band 0.74 eV wide at half its height in the cold, and 0.78 eV at 300 K. The two states' parabolas cross 0.31 eV up, which is the classical barrier to capture without light. Any error in HSE06's gap passes into these energies. Stiff modes rule the phonons' mean energy, so the Huang–Rhys factor is a lower bound. In our tests in GaN, this method's emission peaks were 0.15 to 0.9 eV too low.", "N₂ and O₂ are taken as no richer than at 1000 K and 1 bar, and all else is at 0 K. With the Fermi level less than 0.12 eV below the conduction-band bottom its energy is below zero, so it would form until it had pushed the Fermi level back. No growth is in equilibrium with so unstable a crystal. Its own atoms' chemical potentials are on average 0.22 eV higher than those that are used, and one element's may be many times that, which would shift the formation energies, but not the levels.", "The remaining notes are on the crystal's structure and ground state.", "The crystal lies 278 meV per atom above another structure of this formula, a measured one (COD 2006166) in space group C2/c."]}, "run_times": {"this_property": ["Our DFT code, r²SCAN single point (5 atoms, 256 k-points): 5 s on 4 vCPUs (Intel Xeon Platinum 8259CL).", "Our DFT code, HSE06 single point with band energies (5 atoms, 5×5×5 k-mesh, bands at 1 k-point): 6 s on 16 vCPUs (AMD EPYC).", "Our DFT code, r²SCAN single point with band energies (5 atoms, 500 k-points, bands at 4 k-points): 5 s on 4 vCPUs (AMD EPYC).", "Our DFT code, r²SCAN DFPT Γ-point phonons, permittivity and Born charges with their ground state (5 atoms, 256 k-points, further k-points of its own for the field's response): 11 s on 4 vCPUs (AMD EPYC).", "pydefect, finite-size charge corrections, 10 runs: 2 s each on 4 vCPUs (Intel Xeon), summing to 20 s.", "Its runs, timed or not, include those on the perfect crystal, and any on an element, but not those behind its hull of competing phases."]}}